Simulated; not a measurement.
{"formula": "K2CuNbS4", "space_group": "Fddd", "property": "the gap in a hybrid that is tuned to an exact condition in this crystal", "method": {"name": "an optimally tuned hybrid, starting from the crystal as relaxed in r²SCAN+rVV10", "program": "Our DFT code; Quantum ESPRESSO 7.5 and the patched development version 8.0dev_s227 for the tuning; Wannier90 4.0.3", "run_in": "an optimally tuned hybrid with spin–orbit coupling", "in_general": "It is a PBE-based variant of Wing et al.'s hybrid (arXiv:2012.03278). Exact exchange has a share 1/ε∞ at long range. At short range it is tuned until removing an electron from a valence Wannier function costs its level's depth. Elements beyond Ni bring spin–orbit coupling. On 16 simple solids' measured cells, ours missed measured gaps by 0.13 eV on average, 0.4 at worst, allowing for omitted zero-point motion. Quantum ESPRESSO gives the energies, Wannier90 the function, pydefect the images' term and our DFT code the bands. Our own scripts find the share and the function's level and spread, and take spin–orbit coupling and off-mesh edges from a simpler hybrid.", "caveats": ["With r²SCAN's permittivity in place of a hybrid's, this version's gaps lay 0.1 eV under the published method's on average in 16 solids, and 0.3 eV under at most."]}, "notes": ["The crystal as relaxed in r²SCAN+rVV10 was calculated, with no atom moved, in a hybrid based on PBE whose share of exact exchange changes smoothly with the distance between electrons, from one value to another, and is half-way at 1.3 Å. That distance, set by a range parameter of 0.2 per bohr, is held fixed. Quantum ESPRESSO and Wannier90 tuned the share, and our DFT code gave the bands."], "structure": {"origin_choice": 2, "cell": {"a": 5.525, "b": 12.969, "c": 22.868}, "sites": [["K", "16g", 0.125, 0.125, 0.446], ["Cu", "8a", 0.125, 0.125, 0.125], ["Nb", "8b", 0.125, 0.125, 0.625], ["S", "32h", 0.1196, 0.2732, 0.9313]], "relaxed_in": "r²SCAN+rVV10", "starting_structure": "a measured one from the Crystallography Open Database"}, "values": {"band_gap_by_the_optimally_tuned_hybrid_in_eV": 3.66, "excess_of_the_least_direct_gap_over_the_band_gap_by_the_optimally_tuned_hybrid_in_eV": 0.22, "tuned_share_of_exact_exchange_at_short_range_in_%": 27, "spread_of_the_Wannier_function_that_it's_tuned_on_in_Å²": 2.21}, "notes_on_the_results": {"notes": ["At long range the share is 22.6%, the inverse of the electronic permittivity, which by perturbation theory in r²SCAN is 4.42, the mean of the principal values 3.73, 4.03 and 5.48.", "The share at short range was tuned on a Wannier function of the topmost isolated valence bands (17 per formula unit). Of the functions nearest to S, which make up 77% of the levels near the valence top, it had the highest mean level in a first trial. Its centre is at S, and its spread is 2.21 Å².", "In exact theory, taking an electron out of the highest filled level costs just that level's depth. A solid's bands are too spread out to show whether a hybrid obeys this, so it is asked of the function. In a cell of 48 atoms, with 0.43 eV added for the hole's periodic images, taking the electron out cost 0.04 eV more than the depth at a share of 25%, and 0.04 eV less than the depth at a share of 29%. A straight line through those gives the tuned share, 27.0%. An error of a tenth in the images' term would move that by 2.2 points.", "Band gap in the tuned hybrid, with spin–orbit coupling: 3.66 eV, indirect, from a point near k = (0.48, 0.02, 0.19) to a point near k = (0, 0, 0.72). The least direct gap is 3.88 eV, at a point near k = (0.47, 0, 0). Without the coupling the band gap is 3.67 eV. The change that the coupling makes was found on a coarser k-mesh. Here k is in the reciprocal axes of the conventional cell."]}, "run_times": {"this_calculation": ["Our DFT code, r²SCAN DFPT permittivity and Born charges with their ground state (16 atoms, 48 k-points, further k-points of its own for the field's response): 16 s on 16 vCPUs (Intel Xeon).", "pydefect, image-charge correction: 3 s on 4 vCPUs (AMD EPYC).", "Our DFT code, PBE0 single point with band energies, 2 runs (16 atoms): 72 s (15 k-points, bands at 6 k-points) and 1.9 min (30 k-points, bands at 5 k-points) on 16 vCPUs (AMD EPYC).", "Our DFT code, range-separated hybrid single point, 2 runs (16 atoms): 31 s (15 k-points) and 62 s (30 k-points) on 16 vCPUs (AMD EPYC).", "Our DFT code, r²SCAN+SOC single point with band energies (16 atoms, 20 k-points, with a search for the band edges over many further k-points): 23 s on 16 vCPUs (Intel Xeon).", "Our DFT code, PBE0+SOC single point with band energies (16 atoms, 15 k-points, bands at 4 k-points): 4.8 min on 32 vCPUs (AMD EPYC)."]}}